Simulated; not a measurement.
{"material": "amorphous SiO₂", "defect": "W in place of Si", "method": "These results are calculated by density functional theory, in the hybrid HSE06 unless a key names another functional. The film is modelled by 6 periodic cells, with no surface, which were chosen from 12 for a low energy, a wide gap and few dangling bonds. First the learned potential PET-MAD-S 1.6 quenched them from the melt at about 80 K/ps, with springs to keep hot anions from pairing. r²SCAN then aged each by keeping whichever of over 100 local disturbances lowered it, and r²SCAN+rVV10 relaxed it to zero stress. Plain r²SCAN then relaxed its atoms once more. Each site is a random Si atom of a cell. The film only relaxes about the defect, and isn't melted or annealed with it, so an impurity that was there during growth may be bonded otherwise. Our plane-wave PAW DFT code relaxed each charge at fixed volume and spin, first in r²SCAN (500 eV) from distorted starts and from the neighbouring charges' structures, and then in HSE06 (450 eV) from the best of those, at the k-point (¼, ¼, ¼), with Γ too for the band edges. Spin–orbit coupling and zero-point motion are left out. Charged cells have Kumagai and Oba's correction, and vertical levels that of Gake et al., both in our own code, with the film's dielectric constants from perturbation theory in r²SCAN, at Γ in one to three of its cells.", "known_error": "In our tests, mostly on vacancies, H and main-group guests in oxides and nitrides, a site's thermodynamic level in HSE06 moved by 0.05 eV in VASP at the same structures (root mean square), by 0.2 in a cell four times as large, and by 0.2 with 60% more starts, which moved a mean of six sites by 0.1. Most hardly moved, and a few by 1 eV or more. Those starts moved HSE06's vertical levels by 0.4 eV, and formation energies in both HSE06 and r²SCAN by 0.2, apart from two sites in Si₃N₄. Where we compared them, HSE06's gaps of such cells lay from about 1.5 eV under measured ones (SiO₂ and AlN) to about 1 over (Nb₂O₅), so whether a level near an edge is in a real film's gap isn't settled.", "check_against_measurements": "In HSE06, eleven vertical levels in amorphous oxides were 0.9 eV from measured absorption, photoemission and detrapping energies (root mean square), which misses our bar of 0.6, though an absorption also has the attraction that these leave out. The error in a change was 1.2 eV, against 2.1 for predicting none. HSE06's thermodynamic levels in two silicate glasses failed against redox potentials in melts: under 80% of pairs were in order, and changes were worse than predicting none. A melt compensates each charge and these cells don't, and the errors follow the defect's charge, by about 1 eV for each unit.", "warnings": ["Some of these results are doubtful; see the notes after them."], "definitions": "A level is the Fermi level at which two relaxed charges are equal in energy, whatever barrier lies between them. A vertical level keeps the atoms of its first charge, and has no attraction between electron and hole. Each method's edges are its own highest filled and lowest empty levels of the same cell with nothing added. They can be tail states, and they and the film's own traps can lie on the miscoordinated atoms that a fast quench leaves. U is the level at which a charge gains an electron less that at which it loses one. It is given only at sites where every carrier is on or beside the defect, and the spin on the W changes in both steps with no bond between anions made or broken, so its mean needn't be the difference of the mean levels. A carrier counts as spread if under about half of it lies in a sphere of 15 atoms' volume. So small a cell can't hold a shallow, hydrogen-like state. A state with no unpaired electron is spin-restricted. Each method has its own state of each charge, which is the lowest that it found, except that one with a spread carrier has to be 0.7 eV lower to count, and one with a carrier trapped elsewhere 0.5 eV. Charges that weren't tried can be lower, as the film itself can trap further carriers. A bond is any contact within 0.45 Å of the covalent radii's sum that no third atom bridges at over 80°. Formation energies have the Fermi level at the method's own valence edge, and exchange atoms with bcc W and Si. They leave out what the glass itself gained, where undoing the defect shows a gain. If the W held all the change, its formal valence would be the charge plus 4. An atom's spin or share is that in its Voronoi cell.", "charges_tried": ["+2", "+1", "0", "−1"], "site": "4 of 6", "place_angstrom": [2.95, 5.78, 7.85], "bonds_of_the_Si_that_was_there_in_r2scan": "O at 1.61, O at 1.61, O at 1.62, O at 1.64 Å", "the_host_cells_atoms_by_number_of_bonds_in_r2scan": {"O": {"2": 72}, "Si": {"4": 36}}, "structure_before_relaxing_made_from_the_r2scan_host": {"lattice_angstrom": [[11.41, 0.223, 0.147], [0.223, 12.046, -0.093], [0.147, -0.094, 12.041]], "positions_angstrom": {"O1": [6.45, 6.72, 9.76], "O2": [2.23, 5.91, 9.3], "O3": [4.02, 2.93, 5.45], "O4": [10.4, 8.56, 7.47], "O5": [5.74, 7.65, 3.22], "O6": [7.11, 5.96, 4.76], "O7": [0.32, 7.21, 5.34], "O8": [8.82, 6.35, 10.98], "O9": [1.37, 2.46, 5.57], "O10": [2.19, 7.84, 0.59], "O11": [10.82, 7.59, 9.81], "O12": [8.54, 3.82, 3.38], "O13": [9.56, 9.75, 0.67], "O14": [0.62, 6.13, 2.06], "O15": [2.11, 3.49, 10.1], "O16": [2.99, 0.72, 0.73], "O17": [9.32, 1.79, 11.4], "O18": [7.53, 3.39, 10.34], "O19": [2.1, 5.39, -0.1], "O20": [8.38, 8.29, 9.2], "O21": [4.98, 0.57, 4.84], "O22": [0.73, 9.84, 1.33], "O23": [10.17, 10.09, 9.67], "O24": [11.16, 5.97, 7.54], "O25": [3.62, 11.52, 2.97], "O26": [10.0, 3.88, 6.52], "O27": [7.49, 8.54, 4.92], "O28": [10.43, 8.42, 2.69], "O29": [8.2, 3.86, 0.78], "O30": [3.13, 5.92, 2.19], "O31": [2.86, -0.24, 10.22], "O32": [2.95, 11.1, 7.57], "O33": [11.42, 5.29, 10.76], "O34": [10.65, 7.32, 0.34], "O35": [8.27, 2.16, 5.46], "O36": [7.47, 8.48, 11.68], "O37": [3.11, 10.21, 0.08], "O38": [9.35, 5.94, 2.15], "O39": [6.85, 1.59, 12.06], "O40": [8.44, 2.44, 8.03], "O41": [0.8, 11.22, 8.96], "O42": [5.89, 10.27, 3.75], "O43": [2.76, 7.3, 4.4], "O44": [5.35, 11.64, 11.32], "O45": [9.19, 6.81, 5.99], "O46": [11.1, 11.71, 11.49], "O47": [2.26, 4.69, 4.49], "O48": [6.73, 4.58, 8.16], "O49": [2.59, 4.38, 7.09], "O50": [1.54, 11.88, 5.49], "O51": [7.61, 9.15, 2.22], "O52": [5.39, 0.44, 1.81], "O53": [3.8, 2.08, 2.99], "O54": [6.28, 2.6, 3.87], "O55": [11.81, 1.99, 10.95], "O56": [10.29, 11.2, 2.79], "O57": [11.46, 3.49, 8.66], "O58": [3.84, 10.42, 5.31], "O59": [6.74, 5.4, 2.25], "O60": [1.11, 9.35, 10.81], "O61": [11.14, 1.33, 4.03], "O62": [2.44, 7.03, 6.97], "O63": [10.72, 1.42, 1.46], "O64": [1.68, 9.3, 5.96], "O65": [4.7, 5.42, 4.09], "O66": [1.8, 1.4, 8.53], "O67": [9.22, 4.8, 8.84], "O68": [4.54, 5.96, 8.07], "O69": [8.6, 1.27, 3.06], "O70": [7.46, 11.13, 0.4], "O71": [6.77, 7.05, 7.12], "O72": [10.57, 1.37, 6.57], "Si73": [7.89, 2.45, 3.93], "Si74": [8.23, 4.77, 2.11], "Si75": [3.82, 0.72, 2.11], "Si76": [6.12, 0.23, 0.39], "Si77": [1.97, 6.35, 1.17], "Si78": [8.0, 2.65, 11.69], "Si79": [3.76, 11.54, 11.54], "Si80": [0.41, 1.15, 5.37], "Si81": [2.25, 11.88, 8.77], "Si82": [7.95, 3.77, 8.85], "Si83": [1.83, 7.72, 5.65], "Si84": [2.46, 10.69, 6.08], "Si85": [10.61, 7.2, 6.61], "Si86": [1.05, 2.46, 9.49], "Si87": [10.56, 6.99, 1.92], "Si88": [4.66, 11.19, 4.19], "Si89": [10.52, 4.55, 7.9], "Si90": [2.54, 3.59, 5.66], "Si91": [7.95, 9.63, 0.71], "Si92": [9.93, 8.66, 9.0], "Si93": [10.43, 6.55, 10.97], "Si94": [10.15, 0.79, 2.86], "Si95": [11.5, 10.68, 10.33], "Si96": [10.6, 9.87, 1.92], "Si97": [6.05, 6.09, 3.54], "Si98": [10.74, 1.23, 11.89], "Si99": [1.75, 9.32, 0.18], "Si100": [3.17, 5.84, 3.8], "Si101": [6.7, 8.92, 3.54], "Si102": [7.73, 7.46, 10.43], "Si103": [1.66, 4.98, 10.49], "Si104": [4.8, 2.09, 4.31], "Si105": [9.32, 2.41, 6.65], "Si106": [7.63, 7.13, 5.74], "Si107": [6.13, 6.09, 8.27], "W108": [2.95, 5.78, 7.85]}}, "gap_in_hse06_ev": 7.47, "gap_in_r2scan_ev": 6.37, "levels": [{"charges": "+2/+1", "above_valence_edge_in_hse06_ev": 2.16, "below_conduction_edge_in_hse06_ev": 5.31, "above_valence_edge_in_r2scan_ev": 1.45}, {"charges": "+1/0", "above_valence_edge_in_hse06_ev": 4.25, "below_conduction_edge_in_hse06_ev": 3.22, "above_valence_edge_in_r2scan_ev": 3.5}, {"charges": "0/−1", "above_valence_edge_in_hse06_ev": 6.63, "below_conduction_edge_in_hse06_ev": 0.85, "above_valence_edge_in_r2scan_ev": 5.72}], "vertical_levels": [{"from_charge": "+2", "to_charge": "+1", "above_valence_edge_in_hse06_ev": 3.46, "below_conduction_edge_in_hse06_ev": 4.01}, {"from_charge": "+1", "to_charge": "+2", "above_valence_edge_in_hse06_ev": 0.86, "below_conduction_edge_in_hse06_ev": 6.61}, {"from_charge": "+1", "to_charge": "0", "above_valence_edge_in_hse06_ev": 5.59, "below_conduction_edge_in_hse06_ev": 1.88}, {"from_charge": "0", "to_charge": "+1", "above_valence_edge_in_hse06_ev": 2.82, "below_conduction_edge_in_hse06_ev": 4.66}, {"from_charge": "0", "to_charge": "−1", "above_valence_edge_in_hse06_ev": 7.98, "below_conduction_edge_in_hse06_ev": -0.51, "notes_on_hse06": ["Here it lies within the conduction band."]}, {"from_charge": "−1", "to_charge": "0", "above_valence_edge_in_hse06_ev": 5.24, "below_conduction_edge_in_hse06_ev": 2.23}], "u_by_charge_in_hse06_ev": {"+1": 2.1, "0": 2.37}, "states_in_hse06": [{"charge": "+2", "unpaired_electrons": 0, "lowest_of_the_charges_tried_at_fermi_levels": "below 2.16 eV", "formation_energy_in_r2scan_ev": 0.35, "correction_included_in_hse06_ev": 1.95, "bonds_of_the_added_W": "O at 1.75, O at 1.76, O at 1.77, O at 1.78 Å", "unpaired_electrons_tried_in_either_method": [0], "starts": {"HSE06": 1, "r²SCAN": 7}, "largest_force_ev_per_angstrom": 0.016, "relaxed_positions_of_atoms_that_moved_over_0.15_angstrom": {"O2": [2.08, 6.02, 9.55], "O10": [2.16, 7.76, 0.45], "O19": [2.0, 5.24, 0.07], "O33": [11.3, 5.21, 10.85], "O62": [2.35, 7.17, 6.97], "Si83": [1.71, 7.86, 5.51], "Si90": [2.49, 3.5, 5.46], "Si103": [1.49, 4.89, 10.7], "Si107": [6.27, 6.17, 8.32], "W108": [2.83, 5.8, 7.95]}}, {"charge": "+1", "unpaired_electrons": 1, "carriers": "on or beside the defect", "lowest_of_the_charges_tried_at_fermi_levels": "above 2.16 eV and below 4.25 eV", "formation_energy_in_r2scan_ev": 1.8, "correction_included_in_hse06_ev": 0.56, "bonds_of_the_added_W": "O at 1.82, O at 1.82, O at 1.82, O at 1.84 Å", "atoms_with_most_spin": [{"atom": "W108", "spin": 0.7}], "unpaired_electrons_tried_in_either_method": [1], "starts": {"HSE06": 1, "r²SCAN": 8}, "largest_force_ev_per_angstrom": 0.016, "relaxed_positions_of_atoms_that_moved_over_0.15_angstrom": {"O2": [2.15, 6.17, 9.7], "O10": [2.11, 7.75, 0.41], "O14": [0.63, 6.22, 2.19], "O15": [2.13, 3.66, 9.99], "O17": [9.41, 1.94, 11.34], "O19": [1.98, 5.2, 0.13], "O30": [3.17, 6.12, 2.21], "O31": [2.95, -0.36, 10.17], "O45": [9.13, 6.72, 6.16], "O47": [2.24, 4.68, 4.33], "O49": [2.52, 4.38, 6.89], "O62": [2.22, 7.23, 7.05], "O64": [1.54, 9.39, 5.85], "O66": [1.97, 1.44, 8.6], "O68": [4.58, 5.83, 8.28], "Si83": [1.68, 7.82, 5.61], "Si90": [2.49, 3.54, 5.45], "Si103": [1.56, 4.99, 10.7], "W108": [2.78, 5.79, 8.01]}}, {"charge": "0", "unpaired_electrons": 2, "carriers": "on or beside the defect", "lowest_of_the_charges_tried_at_fermi_levels": "above 4.25 eV and below 6.63 eV", "formation_energy_in_r2scan_ev": 5.3, "bonds_of_the_added_W": "O at 1.88, O at 1.89, O at 1.92, O at 1.93 Å", "atoms_with_most_spin": [{"atom": "W108", "spin": 1.48}, {"atom": "O62", "spin": 0.14, "from_the_added_atom_angstrom": 1.9, "bonds": "Si at 1.60, W at 1.92 Å"}, {"atom": "O2", "spin": 0.11, "from_the_added_atom_angstrom": 1.9, "bonds": "Si at 1.61, W at 1.93 Å"}, {"atom": "O68", "spin": 0.11, "from_the_added_atom_angstrom": 1.9, "bonds": "Si at 1.60, W at 1.88 Å"}], "unpaired_electrons_tried_in_either_method": [0, 2], "starts": {"HSE06": 1, "r²SCAN": 13}, "largest_force_ev_per_angstrom": 0.036, "relaxed_positions_of_atoms_that_moved_over_0.15_angstrom": {"O2": [2.09, 6.18, 9.73], "O9": [1.27, 2.48, 5.42], "O14": [0.57, 6.21, 2.22], "O15": [2.12, 3.64, 10.13], "O19": [2.01, 5.24, 0.2], "O27": [7.65, 8.51, 4.9], "O30": [3.1, 6.22, 2.37], "O33": [11.35, 5.25, 10.94], "O42": [5.97, 10.26, 3.88], "O43": [2.93, 7.29, 4.78], "O45": [9.34, 6.7, 5.85], "O49": [2.5, 4.2, 7.05], "O62": [2.27, 7.43, 7.36], "O64": [1.61, 9.43, 5.91], "O66": [1.95, 1.48, 8.66], "O68": [4.73, 6.19, 7.88], "O71": [7.08, 7.09, 7.16], "Si77": [1.92, 6.39, 1.32], "Si83": [1.86, 7.85, 5.87], "Si100": [3.2, 5.93, 3.95], "Si103": [1.59, 5.04, 10.75], "Si106": [7.8, 7.1, 5.71], "Si107": [6.29, 6.16, 8.24], "W108": [2.91, 5.75, 8.04]}}, {"charge": "−1", "unpaired_electrons": 1, "carriers": "on or beside the defect", "lowest_of_the_charges_tried_at_fermi_levels": "above 6.63 eV", "formation_energy_in_r2scan_ev": 11.01, "correction_included_in_hse06_ev": 0.28, "bonds_of_the_added_W": "O at 1.91, O at 1.93, O at 1.97, O at 2.00 Å", "atoms_with_most_spin": [{"atom": "W108", "spin": 0.78}], "other_minima": [{"uncorrected_energy_over_this_in_hse06_ev": 0.08, "unpaired_electrons": 3}, {"uncorrected_energy_over_this_in_hse06_ev": 0.33, "unpaired_electrons": 1}], "unpaired_electrons_tried_in_either_method": [1, 3], "starts": {"HSE06": 3, "r²SCAN": 15}, "largest_force_ev_per_angstrom": 0.026, "relaxed_positions_of_atoms_that_moved_over_0.15_angstrom": {"O2": [1.97, 6.13, 9.54], "O4": [10.28, 8.47, 7.45], "O7": [0.65, 7.17, 5.65], "O15": [2.09, 3.61, 10.22], "O19": [2.05, 5.35, 0.12], "O20": [8.36, 8.44, 9.31], "O23": [10.25, 10.13, 9.54], "O27": [7.66, 8.51, 4.86], "O30": [3.05, 6.19, 2.44], "O32": [2.98, 11.25, 7.56], "O33": [11.34, 5.28, 10.95], "O43": [3.05, 7.32, 4.84], "O45": [9.52, 6.79, 5.63], "O49": [2.65, 4.12, 7.18], "O62": [2.66, 7.72, 7.56], "O66": [1.92, 1.5, 8.66], "O67": [9.2, 4.68, 8.95], "O68": [4.89, 6.31, 7.46], "O71": [7.37, 6.99, 7.14], "Si77": [1.93, 6.4, 1.33], "Si83": [2.09, 7.83, 6.08], "Si100": [3.23, 5.94, 4.03], "Si103": [1.59, 5.08, 10.67], "Si106": [7.93, 7.09, 5.63], "Si107": [6.34, 6.16, 8.1], "W108": [3.09, 5.82, 7.96]}}], "notes_on_the_results": {"warnings": ["HSE06 often shares a hole between two O in silica, as at five of our six sites of Al there, where spin resonance finds it on one."]}}